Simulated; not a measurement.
{"series": "Re through openings in monolayer InSe", "what_changes": "the opening", "about": "These values are gathered from the members' own records, and the series may have further members that aren't given here. A pair of members is compared in the methods that have both. The methods disagree on it if two put it in opposite orders, each by more than any stated margin, and it's otherwise too close to tell if one is within that margin. Signs are counted likewise. A percentage is null where the mean size is within the margin. Agreement between methods doesn't show that they're right.", "quantities": [{"quantity": "the barrier for one neutral atom to pass through, from where it lands on the upper face (0 where it falls into the opening; a low one can hide a deep trap, as it leaves out the energy to get away), in eV", "methods_and_checks": ["Plane-wave PAW DFT in our DFT code, on a neutral, free-standing sheet. r²SCAN+rVV10 (in TaS₂ and NbS₂, rev-vdW-DF2) relaxed the minima and paths, which the learned potential PET-MAD-S 1.6 proposed, and the other functionals are single points at its structures. The barriers are unchecked, as we found no measured one for a metal's passage through a known opening. Against related measurements, mostly on supported sheets or bulk crystals, r²SCAN+rVV10 missed two of our marks. Taking a top under the free atom's energy plus 0.3 eV as passable, it gave 4 of 5 reported outcomes (3 of them inferred with DFT's help), but not the only one that was blocked, Au at bilayer silica. For K on graphene it gave a binding 46% (0.46 eV) stronger, and a height just over 7% lower, than those on graphite, against marks of 25% and 7%. It met our marks on 6 bond lengths in graphene's holes (1.2% off on average; 4 are EXAFS fits of N-doped carbon powders) and on adatoms' sites and magnetism (5 of 6 right, but not Co's site). The search can miss a lower path or minimum. A second one, with other random starts and twice the effort, moved 5 of 58 random cases' barriers by over 0.1 eV: one down by 0.4 eV (53%), and four up by 8 to 14%. Another learned potential led DFT to a barrier over 0.1 eV lower in 2 of 27 (by 4 to 5%), and to such a deeper minimum in 1 of 28 (by 7% of its binding). Cells about twice as large moved 10 barriers by 0.05 eV on average (1.5% of their mean, but 45% of the smallest), and their binding energies by up to 7%, though the cases that depend most on the k-mesh weren't among them. In 4 cases VASP, on the same structures, differed by up to 0.02 eV in the barrier (at most 8%) and up to 0.13 eV in the binding energy (29% of that one)."], "members": [{"member": "no defect", "note": "A trap lies on the path, out of which the atom has to climb about 3.1 eV in r²SCAN+rVV10, more than the barrier from above. The finer k-mesh moved r²SCAN+rVV10's barrier from 0.24 to 0.17 eV, so it probably depends on the cell's size too. On that mesh the guest leaves a band partly filled, which at this coverage costs an energy that a lone atom wouldn't pay.", "r²SCAN+rVV10": 0.17, "HSE06+rVV10": 0.13, "rev-vdW-DF2": 0.17, "RPBE": 0.13}, {"member": "one Se vacancy in the upper face", "note": "A trap lies on the path, out of which the atom has to climb about 1.5 eV in r²SCAN+rVV10, more than the barrier from above. On the way from below the atom meets a trap, out of which it has to climb about 1.1 eV in r²SCAN+rVV10, more than the barrier from that side. In r²SCAN+rVV10 the cell's moment is 3 μB at the upper landing and 1 at the top, so the barrier assumes that the spin changes freely on the way. In r²SCAN+rVV10 the opening holds the atom 5.0 eV more tightly than the perfect sheet does, so getting away costs more than passing.", "r²SCAN+rVV10": 1.2, "HSE06+rVV10": 1.31, "rev-vdW-DF2": 0.6, "RPBE": 0.72}], "agreement": {"margin": 0.1, "all methods": {"on_each_member's_sign": {"agree": 2, "disagree": 0}, "on_each_pair's_order": {"agree": 1, "disagree": 0}}, "HSE06+rVV10 against r²SCAN+rVV10": {"on_each_member's_sign": {"agree": 2, "disagree": 0}, "on_each_pair's_order": {"agree": 1, "disagree": 0}, "mean_difference": 0.035, "mean_absolute_difference_as_percent_of_the_mean_size": 10.9, "mean_absolute_difference_in_changes_between_members_as_percent_of_their_mean_size": 14.6}, "rev-vdW-DF2 against r²SCAN+rVV10": {"on_each_member's_sign": {"agree": 2, "disagree": 0}, "on_each_pair's_order": {"agree": 1, "disagree": 0}, "mean_difference": -0.3, "mean_absolute_difference_as_percent_of_the_mean_size": 43.8, "mean_absolute_difference_in_changes_between_members_as_percent_of_their_mean_size": 58.3}, "RPBE against r²SCAN+rVV10": {"on_each_member's_sign": {"agree": 2, "disagree": 0}, "on_each_pair's_order": {"agree": 1, "disagree": 0}, "mean_difference": -0.26, "mean_absolute_difference_as_percent_of_the_mean_size": 38.0, "mean_absolute_difference_in_changes_between_members_as_percent_of_their_mean_size": 42.7}}}, {"quantity": "the atom's binding energy in the deepest minimum that was found at the opening with the sheet's atoms in their places, from the free atom (positive where it binds), in eV", "methods_and_checks": ["Plane-wave PAW DFT in our DFT code, on a neutral, free-standing sheet. r²SCAN+rVV10 (in TaS₂ and NbS₂, rev-vdW-DF2) relaxed the minima and paths, which the learned potential PET-MAD-S 1.6 proposed, and the other functionals are single points at its structures. The barriers are unchecked, as we found no measured one for a metal's passage through a known opening. Against related measurements, mostly on supported sheets or bulk crystals, r²SCAN+rVV10 missed two of our marks. Taking a top under the free atom's energy plus 0.3 eV as passable, it gave 4 of 5 reported outcomes (3 of them inferred with DFT's help), but not the only one that was blocked, Au at bilayer silica. For K on graphene it gave a binding 46% (0.46 eV) stronger, and a height just over 7% lower, than those on graphite, against marks of 25% and 7%. It met our marks on 6 bond lengths in graphene's holes (1.2% off on average; 4 are EXAFS fits of N-doped carbon powders) and on adatoms' sites and magnetism (5 of 6 right, but not Co's site). The search can miss a lower path or minimum. A second one, with other random starts and twice the effort, moved 5 of 58 random cases' barriers by over 0.1 eV: one down by 0.4 eV (53%), and four up by 8 to 14%. Another learned potential led DFT to a barrier over 0.1 eV lower in 2 of 27 (by 4 to 5%), and to such a deeper minimum in 1 of 28 (by 7% of its binding). Cells about twice as large moved 10 barriers by 0.05 eV on average (1.5% of their mean, but 45% of the smallest), and their binding energies by up to 7%, though the cases that depend most on the k-mesh weren't among them. In 4 cases VASP, on the same structures, differed by up to 0.02 eV in the barrier (at most 8%) and up to 0.13 eV in the binding energy (29% of that one)."], "members": [{"member": "no defect", "note": "The finer k-mesh moved r²SCAN+rVV10's barrier from 0.24 to 0.17 eV, so it probably depends on the cell's size too. On that mesh the guest leaves a band partly filled, which at this coverage costs an energy that a lone atom wouldn't pay.", "r²SCAN+rVV10": 3.73, "HSE06+rVV10": 3.59, "rev-vdW-DF2": 3.79, "RPBE": 2.84}, {"member": "one Se vacancy in the upper face", "r²SCAN+rVV10": 5.7, "HSE06+rVV10": 5.58, "rev-vdW-DF2": 5.57, "RPBE": 4.65}], "agreement": {"margin": 0.1, "all methods": {"on_each_member's_sign": {"agree": 2, "disagree": 0}, "on_each_pair's_order": {"agree": 1, "disagree": 0}}, "HSE06+rVV10 against r²SCAN+rVV10": {"on_each_member's_sign": {"agree": 2, "disagree": 0}, "on_each_pair's_order": {"agree": 1, "disagree": 0}, "mean_difference": -0.13, "mean_absolute_difference_as_percent_of_the_mean_size": 2.8, "mean_absolute_difference_in_changes_between_members_as_percent_of_their_mean_size": 1.0}, "rev-vdW-DF2 against r²SCAN+rVV10": {"on_each_member's_sign": {"agree": 2, "disagree": 0}, "on_each_pair's_order": {"agree": 1, "disagree": 0}, "mean_difference": -0.035, "mean_absolute_difference_as_percent_of_the_mean_size": 2.0, "mean_absolute_difference_in_changes_between_members_as_percent_of_their_mean_size": 9.6}, "RPBE against r²SCAN+rVV10": {"on_each_member's_sign": {"agree": 2, "disagree": 0}, "on_each_pair's_order": {"agree": 1, "disagree": 0}, "mean_difference": -0.97, "mean_absolute_difference_as_percent_of_the_mean_size": 20.6, "mean_absolute_difference_in_changes_between_members_as_percent_of_their_mean_size": 8.1}}}]}